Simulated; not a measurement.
{"material": "amorphous HoYO₃ on 4H-SiC", "family": "amorphous insulators on GaN and silicon carbide", "design": {"channel": "4H-SiC", "host": "Ho", "guest": "Y", "share": 0.5, "nitrogen": 0}, "what": "one cell of amorphous HoYO₃", "formula": "Ho20Y20O60", "method": "Quenched from the melt with the learned potential PET-MAD, which also gave the vibrations, and relaxed with its cell in r²SCAN (our DFT code). The gap with vibrations is from one snapshot, so its difference from the gap at rest is noisy. A gap is at Γ. It passes over one filled level for every 20 anions, and up to as many empty ones that are spread over fewer than ten atoms. The optical permittivity is from r²SCAN in VASP.", "check_against_measurements": {"summary": "Barriers for holes were compared with 18 photoemission values from three groups, mostly of simple oxides on GaN. A change of insulator within one group's values was 0.63 eV off, against 1.03 eV for predicting no change, but among the metal oxides alone it was hardly better than predicting no change. Barriers for electrons failed the same check (1.6 eV off, no better than no change), and oxynitrides, the interface's own dipole and the other properties are unchecked.", "properties": {"barrier for holes": {"bar": "missed, with an error in a change of 0.63 eV, where 0.5 was allowed and predicting no change gives 1.03", "least_change_taken_as_resolved": "0.65 eV"}}, "failed": {"barrier for electrons": "an error in a change of 1.63 eV, against a bar of 0.50 and 1.60 for predicting no change"}}, "known_limit": "Against 12 measured cases on GaN and SiC, ten of this method's conduction edges were within about 0.8 eV, as often high as low. MgO's was about 3 eV too low, and that of an oxide of Al and Ti 1.5 eV too high. So a change in the barrier for electrons between insulators was no better than predicting none. Where our DFT code holds a lanthanide's 4f shell in the core, it uses pslibrary's PAW files with an added f projector. That projector was set by agreement with VASP, so a repeat in VASP isn't wholly independent.", "caveats": ["The learned potential treated Ho as Y. DFT has Ho with its 4f shell in the core, so the edges leave out any 4f levels.", "By our own rule, a cell is partly crystallised if its cations' strongest Bragg peak is over half a perfect crystal's. Glassy ones have 0.15 to 0.4 of it, and some lie between.", "The hybrid's gaps of these glasses can miss those of real films by about 2 eV either way. Silica's is 9.9 eV against a measured 8.9 (Afanas'ev and Stesmans, 2000), and MgO's barriers on GaN are 2.3 eV for holes and 0.1 for electrons, against a measured 1.2 and 2.8 (Supardan and colleagues, 2019)."], "quench_ps": 13.8, "partly_crystallised": true, "density_g_cm3": 6.776, "optical_permittivity_zz": 3.792, "gap_ev": {"r2scan": 3.814, "hse06": 4.786, "dielectric_dependent_pbe0": 5.636, "dielectric_dependent_pbe0_with_vibrations": 5.437}, "cations": {"Ho": {"anions_around": 6.05, "median_bond_angstrom": 2.273}, "Y": {"anions_around": 6.05, "median_bond_angstrom": 2.287}}, "largest_force_left_ev_angstrom": 0.05, "structure_from_learned_potential": {"lattice_angstrom": [[11.46, 0.0, 0.0], [0.0, 11.46, 0.0], [0.0, 0.0, 11.46]], "sites_fractional": [["O", 0.2066, 0.918, 0.3701], ["Y", 0.9897, 0.8916, 0.9276], ["O", 0.466, 0.2795, 0.3644], ["O", 0.6371, 0.9088, 0.7483], ["Ho", 0.0925, 0.6603, 0.7488], ["Y", 0.3568, 0.6622, 0.596], ["O", 0.7273, 0.3033, 0.4048], ["Y", 0.1245, 0.4767, 0.4237], ["O", 0.7196, 0.2778, 0.1469], ["O", 0.6517, 0.7694, 0.2324], ["Ho", 0.8366, 0.6268, 0.9774], ["O", 0.0069, 0.2631, 0.0045], ["Y", 0.4973, 0.4313, 0.4576], ["O", 0.3845, 0.9705, 0.5989], ["O", 0.4902, 0.7733, 0.4851], ["Ho", 0.4438, 0.053, 0.0216], ["Ho", 0.8846, 0.1696, 0.1364], ["Ho", 0.0824, 0.7974, 0.471], ["O", 0.3276, 0.531, 0.4507], ["Ho", 0.9742, 0.0921, 0.6953], ["O", 0.5552, 0.1776, 0.9041], ["O", 0.6151, 0.5423, 0.3345], ["Y", 0.1627, 0.1976, 0.9136], ["Ho", 0.3341, 0.2775, 0.2168], ["O", 0.4323, 0.6818, 0.9915], ["O", 0.1293, 0.6525, 0.3406], ["O", 0.209, 0.1216, 0.6297], ["O", 0.4004, 0.7172, 0.2412], ["O", 0.1721, 0.6285, 0.0886], ["Y", 0.1965, 0.3534, 0.6657], ["Y", 0.0445, 0.4411, 0.1013], ["O", 0.4946, 0.1945, 0.1431], ["Ho", 0.7406, 0.9036, 0.1318], ["O", 0.3484, 0.9395, 0.1504], ["O", 0.075, 0.5035, 0.6096], ["O", 0.9721, 0.4997, 0.9263], ["O", 0.8729, 0.9572, 0.779], ["O", 0.2566, 0.1571, 0.0769], ["O", 0.1645, 0.7982, 0.8629], ["Y", 0.7244, 0.2614, 0.6036], ["Ho", 0.2487, 0.9417, 0.7311], ["Ho", 0.2705, 0.7991, 0.0222], ["Ho", 0.9101, 0.3421, 0.8435], ["O", 0.104, 0.0339, 0.8402], ["O", 0.9386, 0.8271, 0.3367], ["O", 0.0181, 0.9664, 0.5439], ["Y", 0.6173, 0.1759, 0.2939], ["O", 0.8722, 0.1506, 0.5319], ["Ho", 0.0158, 0.7307, 0.1929], ["Y", 0.4752, 0.2776, 0.752], ["O", 0.9148, 0.5688, 0.1576], ["O", 0.1052, 0.8833, 0.0959], ["O", 0.7374, 0.8779, 0.5116], ["O", 0.8068, 0.4297, 0.705], ["O", 0.0536, 0.267, 0.7604], ["O", 0.719, 0.6394, 0.5897], ["O", 0.5689, 0.1494, 0.6211], ["Y", 0.8647, 0.9819, 0.4138], ["Ho", 0.3708, 0.5263, 0.8899], ["O", 0.0049, 0.1085, 0.2987], ["O", 0.4741, 0.6498, 0.7455], ["O", 0.6851, 0.513, 0.0742], ["Ho", 0.6378, 0.5411, 0.7379], ["O", 0.9218, 0.4727, 0.4066], ["O", 0.8424, 0.0319, 0.0101], ["Y", 0.5473, 0.6279, 0.154], ["O", 0.5826, 0.3973, 0.6234], ["Ho", 0.8877, 0.543, 0.5735], ["Y", 0.5681, 0.9538, 0.5755], ["O", 0.8773, 0.7913, 0.0648], ["Y", 0.3922, 0.1481, 0.503], ["O", 0.258, 0.5463, 0.743], ["O", 0.9322, 0.7288, 0.8372], ["O", 0.8066, 0.1928, 0.7721], ["Y", 0.6586, 0.7195, 0.4198], ["O", 0.2999, 0.317, 0.8403], ["O", 0.5195, 0.029, 0.3915], ["Ho", 0.7775, 0.4522, 0.2428], ["O", 0.2087, 0.7728, 0.6226], ["Y", 0.3954, 0.8817, 0.3359], ["O", 0.3735, 0.925, 0.8857], ["O", 0.1003, 0.2934, 0.4814], ["O", 0.9611, 0.7157, 0.6031], ["O", 0.6031, 0.9361, 0.0016], ["O", 0.4233, 0.4525, 0.1258], ["Y", 0.1326, 0.0981, 0.4606], ["Ho", 0.7139, 0.0498, 0.8631], ["Y", 0.1794, 0.0231, 0.2021], ["Ho", 0.282, 0.5782, 0.2331], ["O", 0.7649, 0.05, 0.2573], ["Ho", 0.8048, 0.7962, 0.7009], ["O", 0.3683, 0.3149, 0.5919], ["O", 0.9327, 0.337, 0.2167], ["O", 0.1868, 0.4084, 0.2411], ["O", 0.2742, 0.1407, 0.3396], ["Y", 0.9293, 0.2766, 0.3964], ["Ho", 0.5745, 0.3398, 0.0377], ["O", 0.5311, 0.4279, 0.8644], ["Y", 0.5343, 0.7984, 0.8674], ["O", 0.6967, 0.6864, 0.853]]}, "structure_after_r2scan": {"lattice_angstrom": [[11.497, -0.032, 0.108], [-0.032, 11.471, 0.011], [0.108, 0.011, 11.218]], "sites_fractional": [["O", 0.2062, 0.9197, 0.3714], ["Y", 0.9869, 0.8918, 0.9271], ["O", 0.4671, 0.281, 0.3612], ["O", 0.6367, 0.9085, 0.7495], ["Ho", 0.0899, 0.6599, 0.7494], ["Y", 0.3553, 0.6621, 0.5985], ["O", 0.731, 0.3008, 0.4015], ["Y", 0.1242, 0.4801, 0.422], ["O", 0.7224, 0.2754, 0.1414], ["O", 0.6543, 0.768, 0.2312], ["Ho", 0.8368, 0.6264, 0.9787], ["O", 0.0084, 0.2633, 0.003], ["Y", 0.4922, 0.4319, 0.4586], ["O", 0.3831, 0.965, 0.591], ["O", 0.4943, 0.7712, 0.4907], ["Ho", 0.4421, 0.0526, 0.0211], ["Ho", 0.8853, 0.1687, 0.1363], ["Ho", 0.0828, 0.7994, 0.4709], ["O", 0.3225, 0.5301, 0.4534], ["Ho", 0.969, 0.0926, 0.6981], ["O", 0.5551, 0.1773, 0.9018], ["O", 0.6176, 0.5406, 0.335], ["Y", 0.1629, 0.196, 0.9099], ["Ho", 0.3347, 0.2777, 0.2145], ["O", 0.4268, 0.683, 0.9969], ["O", 0.1302, 0.6549, 0.3367], ["O", 0.2189, 0.1236, 0.6315], ["O", 0.4051, 0.7111, 0.2541], ["O", 0.1733, 0.6298, 0.0822], ["Y", 0.1977, 0.3592, 0.6655], ["Y", 0.0456, 0.4425, 0.0981], ["O", 0.4943, 0.1944, 0.141], ["Ho", 0.7402, 0.9051, 0.1318], ["O", 0.3471, 0.9344, 0.1488], ["O", 0.073, 0.5059, 0.6119], ["O", 0.9727, 0.501, 0.9219], ["O", 0.8685, 0.9565, 0.7785], ["O", 0.2605, 0.1544, 0.0733], ["O", 0.1611, 0.8017, 0.859], ["Y", 0.7234, 0.2633, 0.6042], ["Ho", 0.2462, 0.9404, 0.7278], ["Ho", 0.2666, 0.8017, 0.0162], ["Ho", 0.9104, 0.3411, 0.8448], ["O", 0.1006, 0.0336, 0.837], ["O", 0.9428, 0.8283, 0.3376], ["O", 0.0201, 0.968, 0.5476], ["Y", 0.6179, 0.1751, 0.2918], ["O", 0.8725, 0.1504, 0.5331], ["Ho", 0.0151, 0.7304, 0.1919], ["Y", 0.4731, 0.2797, 0.7531], ["O", 0.915, 0.5685, 0.1578], ["O", 0.104, 0.882, 0.0956], ["O", 0.7384, 0.8768, 0.5123], ["O", 0.8044, 0.43, 0.7099], ["O", 0.0522, 0.267, 0.7575], ["O", 0.7215, 0.6392, 0.5929], ["O", 0.5679, 0.1499, 0.6188], ["Y", 0.8674, 0.9827, 0.4149], ["Ho", 0.3717, 0.5284, 0.8922], ["O", 0.0067, 0.1093, 0.2971], ["O", 0.4734, 0.645, 0.7504], ["O", 0.6871, 0.509, 0.0735], ["Ho", 0.6379, 0.5408, 0.7415], ["O", 0.921, 0.4727, 0.4086], ["O", 0.8414, 0.0317, 0.0089], ["Y", 0.55, 0.6256, 0.1573], ["O", 0.5834, 0.3989, 0.6236], ["Ho", 0.8882, 0.5438, 0.5775], ["Y", 0.568, 0.9527, 0.5748], ["O", 0.8754, 0.7907, 0.0671], ["Y", 0.3939, 0.1475, 0.5028], ["O", 0.2554, 0.5497, 0.7473], ["O", 0.9298, 0.7287, 0.8376], ["O", 0.807, 0.1924, 0.774], ["Y", 0.6612, 0.7177, 0.4215], ["O", 0.2977, 0.3216, 0.8417], ["O", 0.5212, 0.0275, 0.3871], ["Ho", 0.7776, 0.4483, 0.243], ["O", 0.2072, 0.7716, 0.6209], ["Y", 0.3949, 0.8798, 0.3398], ["O", 0.3715, 0.9248, 0.882], ["O", 0.102, 0.2955, 0.4823], ["O", 0.9605, 0.7159, 0.6027], ["O", 0.6014, 0.9383, 0.0046], ["O", 0.4248, 0.4517, 0.1251], ["Y", 0.1342, 0.1017, 0.4638], ["Ho", 0.7119, 0.0492, 0.8639], ["Y", 0.1802, 0.0215, 0.2021], ["Ho", 0.2824, 0.5794, 0.2257], ["O", 0.7673, 0.0496, 0.2577], ["Ho", 0.803, 0.7947, 0.7023], ["O", 0.3699, 0.3177, 0.5901], ["O", 0.9324, 0.3369, 0.2147], ["O", 0.1882, 0.4097, 0.237], ["O", 0.2757, 0.1415, 0.3384], ["Y", 0.9325, 0.2775, 0.3969], ["Ho", 0.5755, 0.3395, 0.0369], ["O", 0.5292, 0.428, 0.8666], ["Y", 0.5336, 0.7978, 0.8707], ["O", 0.6955, 0.6873, 0.8565]]}, "run_times": ["r²SCAN and HSE06 on the channel's crystal in our DFT code (8 atoms): 8 s on 16 vCPUs (Intel Xeon).", "melt, quench and vibrations of the glass with PET-MAD, 6 runs (100 atoms): 1,617 to 1,989 s each on 4 vCPUs (Intel Xeon).", "r²SCAN relaxation of the glass in our DFT code, 6 runs (100 atoms): 175 to 1,210 s each on 16 vCPUs (Intel Xeon).", "levels of the glass in our DFT code, once with HSE06 and twice with dielectric-dependent PBE0, 6 runs (100 atoms): 200 to 549 s each on 16 vCPUs (AMD EPYC, Intel Xeon).", "melt and quench of the insulator on the channel with PET-MAD, 10 runs (270 atoms): 1,146 to 2,612 s each on 16 vCPUs (AMD EPYC).", "r²SCAN relaxation of the stack in our DFT code, 10 runs (366 atoms): 250 to 717 s each on 16 vCPUs (Intel Xeon)."]}